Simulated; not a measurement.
{"material": "ZrO2 with La on 3.12% of the cation sites, Gd on 3.12% of the cation sites and compensating vacancies on 1.56% of the O sites, stress-free", "series": ["ZrO2 with 1 La on cation sites, 1 X on cation sites and 1 anion vacancy, in a cell of 32 formula units, stress-free: the element X changes", "Fluorite oxides with 1 La on cation sites, 1 Gd on cation sites and 1 anion vacancy, in a cell of 32 formula units, stress-free: the host changes", "ZrO2 with 1 X on cation sites, 1 Gd on cation sites and 1 anion vacancy, in a cell of 32 formula units, stress-free: the element X changes", "ZrO2 with n La on cation sites, n Gd on cation sites and n anion vacancies, in a cell of 32 formula units, stress-free: the number n changes"], "method": "Plane-wave PAW DFT in our DFT code, with static nuclei, in a neutral periodic cell of 32 formula units, Zr30LaGdO63. Structures were searched with the learned potential PET-MAD, which also proposed the steps, and relaxed on r²SCAN+rVV10's forces at the k-point (¼, ¼, ¼). Values in r²SCAN, PBEsol and LDA are each relaxed again in that functional, on its own lattice, and HSE06's are single points on the r²SCAN+rVV10 structures. Energies, gaps and charges are taken on four k-points that include Γ, after a search for lower electronic states, which also tries spin in the main method, and in the others if the gap is narrow. A gap is between the last filled and the first empty level there, a defect's included. The smooth cutoff is centred at 570 eV, or 510 eV in HSE06. The cell's edges are free and its angles held, but for the monoclinic phase's own. The polar phase's long axis is a, its polar and spacer layers alternate along b, and its polar axis is c. Space groups are those of the pure oxides. Each phase was tested for a plateau by relaxing its atoms further, towards 0.001 eV/Å, and then its cell if they moved, and any fall of over 0.5 meV per formula unit was kept. The cations are in one fixed quasi-random arrangement. The 4f shell of Gd is held in the core. Coordinations are Hoppe's effective ones, with their weighted bond lengths. PET-MAD tried each compensating vacancy or guest anion on each site in turn, separately in each stress-free phase. The search for the tetragonal phase leans against forms in which Hf and Zr lose their eighth bond, and of two searches for a sevenfold phase, one that keeps it whole is preferred to one that half collapses. Two cells' levels are lined up by the mean electrostatic potential at their O atoms. There is no vibrational, surface or interface energy.", "known_errors": ["The checks against measurements give mean differences, for r²SCAN+rVV10 unless another method is named. Our marks were set beforehand. A value's is in brackets, and changes between compositions or stresses have to be within 50% of their size, with 80% going the right way.", "The polar phase's lattice constants, against measured ones of HfO2 with Ce, Y or Zr and of ZrO2: 0.6% off on 16 values (mark 1%). This met our marks.", "The HSE06 gap, against a film of Hf0.5Zr0.5O2: 6% too high on 1 value (mark 10%). This met our marks.", "The tetragonal phase's energy over the monoclinic's at 0 K, against the heats of that change in hot HfO2 and ZrO2: 28% too high on 2 values (mark 30%); the change is 98% off. This missed our marks.", "Whether the dopants with which one lab found a high remanent polarisation (Y, La, Sr, Ba, Nd, Sm and Er) favour polar over monoclinic HfO2, at 6.25%, more than those with a low one (Al, Ga, In, Mg, Co and Ni): 42 of 42 pairs go the right way. This met our marks. The order within either group wasn't tested.", "Which way HfO2's phases move with more Y, Sr, Ba, Mg or Ce, against experiment: 5 of 6 go the right way. This met our marks. The wrong one is Mg's.", "Other dopants weren't checked, nor the effects of vacancies or strain.", "VASP's r²SCAN+rVV10 differs by 6% on 23 energies (of 36 meV per formula unit on average).", "In undoped crystals, on 33 energies (of 47 meV per formula unit on average), the differences from the RPA are 6% for r²SCAN+rVV10, 33% for r²SCAN, 13% for PBEsol, 35% for LDA and 50% for HSE06.", "A doped cell's stress-free phases are searched twice, the second time harder. So a lower form may remain.", "Another quasi-random arrangement of the dopants changed 84 energies between phases by 24% on average, and 28 meV per formula unit at most."], "energy_over_the_polar_phase_meV_per_formula_unit": {"monoclinic (P2₁/c)": {"r²SCAN+rVV10": -15.4, "r²SCAN": -31.2, "PBEsol": -33.0, "LDA": -19.2, "HSE06": -43.0, "methods_agree_on_the_sign": "yes"}, "antipolar orthorhombic (Pbca)": {"r²SCAN+rVV10": -12.0, "r²SCAN": -8.6, "PBEsol": -9.4, "LDA": -11.1, "HSE06": -6.5, "methods_agree_on_the_sign": "yes"}, "tetragonal (P4₂/nmc)": {"r²SCAN+rVV10": 0.7, "r²SCAN": 4.5, "PBEsol": 0.0, "LDA": -16.4, "HSE06": 3.3, "methods_agree_on_the_sign": "no"}}, "lowest_of_these": {"r²SCAN+rVV10": "monoclinic", "r²SCAN": "monoclinic", "PBEsol": "monoclinic", "LDA": "monoclinic", "HSE06": "monoclinic"}, "r²SCAN+rVV10_over_the_polar_phase_in_two_other_quasi_random_arrangements_searched_once_meV_per_formula_unit": [{"monoclinic": -19.1, "antipolar": -16.8, "tetragonal": 0.0}, {"monoclinic": -16.2, "antipolar": -11.1, "tetragonal": -1.4}], "changes": {"from": "ZrO2, stress-free", "the monoclinic (P2₁/c) phase's energy over the polar phase's, in meV per formula unit": {"r²SCAN+rVV10": 18.8, "r²SCAN": 19.2, "PBEsol": 19.7, "LDA": 20.3, "HSE06": 19.7, "methods_agree_on_the_sign": "yes"}, "the antipolar orthorhombic (Pbca) phase's energy over the polar phase's, in meV per formula unit": {"r²SCAN+rVV10": 1.8, "r²SCAN": 1.4, "PBEsol": 1.8, "LDA": 2.1, "HSE06": 0.9, "methods_agree_on_the_sign": "too close to tell"}, "the tetragonal (P4₂/nmc) phase's energy over the polar phase's, in meV per formula unit": {"r²SCAN+rVV10": -26.1, "r²SCAN": -25.9, "PBEsol": -26.0, "LDA": -26.5, "HSE06": -28.4, "methods_agree_on_the_sign": "yes"}, "the polar phase's gap, in eV": {"r²SCAN+rVV10": -0.6, "r²SCAN": -0.57, "PBEsol": -0.51, "LDA": -0.56, "HSE06": -0.66, "methods_agree_on_the_sign": "yes"}, "the polar phase's last filled and first empty levels, in eV": {"HSE06": [0.0, -0.66]}}, "phases": {"polar orthorhombic (Pca2₁)": {"search": "PET-MAD relaxed 91 starts, of which 91 kept this phase, and r²SCAN+rVV10 refined 14.", "r²SCAN+rVV10": {"a_b_c_A": [5.291, 5.079, 5.118], "volume_per_cation_site_A3": 34.38, "by_element": {"La": {"coordination": 6.4, "bond_A": 2.402, "bader_charge_e": 2.12}, "Zr": {"coordination": 6.6, "bond_A": 2.144, "bader_charge_e": 2.68}, "Gd": {"coordination": 6.8, "bond_A": 2.299, "bader_charge_e": 2.21}, "O": {"coordination": 3.3, "bond_A": 2.149, "bader_charge_e": -1.35}}, "mean_anion_shifts_from_fluorite_A": {"tetragonal_along_a": 0.349, "polar_along_c": 0.281, "antipolar_along_c": 0.276}, "rms_shift_from_the_pure_phase_A": 0.11}, "r²SCAN": {"a_b_c_A": [5.306, 5.091, 5.133]}, "PBEsol": {"a_b_c_A": [5.275, 5.069, 5.106]}, "LDA": {"a_b_c_A": [5.231, 5.034, 5.066]}, "gap_eV": {"r²SCAN+rVV10": 3.8, "r²SCAN": 3.83, "PBEsol": 3.36, "LDA": 3.34, "HSE06": 4.86}, "lowest_sites_found": [{"what": "anion vacancy", "bonded_sites": ["La", "Zr", "Zr"], "nearest_dopant_A": 2.0}]}, "monoclinic (P2₁/c)": {"search": "PET-MAD relaxed 91 starts, of which 91 kept this phase, and r²SCAN+rVV10 refined 14.", "r²SCAN+rVV10": {"a_b_c_A": [5.307, 5.149, 5.259], "angles_deg": [90.0, 90.0, 98.8], "volume_per_cation_site_A3": 35.5, "by_element": {"La": {"coordination": 5.8, "bond_A": 2.366, "bader_charge_e": 2.13}, "Zr": {"coordination": 6.6, "bond_A": 2.141, "bader_charge_e": 2.68}, "Gd": {"coordination": 6.8, "bond_A": 2.286, "bader_charge_e": 2.2}, "O": {"coordination": 3.4, "bond_A": 2.147, "bader_charge_e": -1.34}}}, "r²SCAN": {"a_b_c_A": [5.35, 5.177, 5.253], "angles_deg": [90.0, 90.0, 99.1]}, "PBEsol": {"a_b_c_A": [5.315, 5.152, 5.237], "angles_deg": [90.0, 90.0, 99.3]}, "LDA": {"a_b_c_A": [5.256, 5.107, 5.207], "angles_deg": [90.0, 90.0, 99.2]}, "gap_eV": {"r²SCAN+rVV10": 3.89, "r²SCAN": 3.93, "PBEsol": 3.43, "LDA": 3.39, "HSE06": 4.93}, "last_filled_and_first_empty_levels'_shifts_from_the_polar_phase_eV": {"HSE06": [0.0, 0.07]}, "lowest_sites_found": [{"what": "anion vacancy", "bonded_sites": ["La", "Zr", "Zr"], "nearest_dopant_A": 2.1}]}, "antipolar orthorhombic (Pbca)": {"search": "PET-MAD relaxed 91 starts, of which 91 kept this phase, and r²SCAN+rVV10 refined 5.", "r²SCAN+rVV10": {"a_b_c_A": [5.282, 5.052, 5.12], "volume_per_cation_site_A3": 34.16, "by_element": {"La": {"coordination": 6.3, "bond_A": 2.405, "bader_charge_e": 2.12}, "Zr": {"coordination": 6.7, "bond_A": 2.147, "bader_charge_e": 2.68}, "Gd": {"coordination": 6.8, "bond_A": 2.298, "bader_charge_e": 2.21}, "O": {"coordination": 3.4, "bond_A": 2.151, "bader_charge_e": -1.35}}}, "r²SCAN": {"a_b_c_A": [5.292, 5.066, 5.135]}, "PBEsol": {"a_b_c_A": [5.268, 5.043, 5.107]}, "LDA": {"a_b_c_A": [5.23, 5.006, 5.065]}, "gap_eV": {"r²SCAN+rVV10": 3.99, "r²SCAN": 4.04, "PBEsol": 3.53, "LDA": 3.5, "HSE06": 5.05}, "last_filled_and_first_empty_levels'_shifts_from_the_polar_phase_eV": {"HSE06": [-0.09, 0.11]}, "lowest_sites_found": [{"what": "anion vacancy", "bonded_sites": ["La", "Zr", "Zr"], "nearest_dopant_A": 2.0}]}, "tetragonal (P4₂/nmc)": {"search": "PET-MAD relaxed 91 starts, of which 91 kept this phase, and r²SCAN+rVV10 refined 18.", "r²SCAN+rVV10": {"a_b_c_A": [5.211, 5.11, 5.114], "volume_per_cation_site_A3": 34.04, "by_element": {"La": {"coordination": 7.5, "bond_A": 2.439, "bader_charge_e": 2.14}, "Zr": {"coordination": 6.6, "bond_A": 2.153, "bader_charge_e": 2.69}, "Gd": {"coordination": 7.8, "bond_A": 2.352, "bader_charge_e": 2.23}, "O": {"coordination": 3.3, "bond_A": 2.161, "bader_charge_e": -1.35}}, "rms_shift_from_the_pure_phase_A": 0.19, "share_of_Hf_and_Zr_with_eight_bonds_of_those_that_vacancies_allow": 0.95}, "r²SCAN": {"a_b_c_A": [5.238, 5.121, 5.126]}, "PBEsol": {"a_b_c_A": [5.187, 5.097, 5.101]}, "LDA": {"a_b_c_A": [5.122, 5.058, 5.063]}, "gap_eV": {"r²SCAN+rVV10": 4.48, "r²SCAN": 4.5, "PBEsol": 3.92, "LDA": 3.89, "HSE06": 5.62}, "last_filled_and_first_empty_levels'_shifts_from_the_polar_phase_eV": {"HSE06": [-0.1, 0.66]}, "lowest_sites_found": [{"what": "anion vacancy", "bonded_sites": ["La", "Zr", "Zr", "Zr"], "nearest_dopant_A": 2.1}]}, "non-polar orthorhombic (Pbcn)": {"search": "PET-MAD relaxed 155 starts, of which 18 kept this phase, and r²SCAN+rVV10 refined 3.", "not_found": "In r²SCAN+rVV10 it relaxed to a structure nearer to the tetragonal phase. It ended 0.20 Å rms from the pure tetragonal phase, with 1 atom over 0.7 Å from its sites, and 11% of the way to the antipolar phase. That end lies at +12.0 meV per formula unit from the polar phase."}}, "r²SCAN+rVV10_structure_of_the_polar_phase": {"cell_A": [[10.582, 0.0, 0.0], [0.0, 10.157, 0.0], [0.0, 0.0, 10.237]], "fractional_positions": {"La": "0.0033 0.9904 0.0021", "Zr": "0.0166 0.0110 0.4985; 0.9860 0.2432 0.2481; 0.9849 0.2445 0.7507; 0.0150 0.5148 0.0007; 0.0170 0.5053 0.4989; 0.9859 0.7376 0.2565; 0.9909 0.7327 0.7313; 0.2364 0.0096 0.2534; 0.2353 0.0112 0.7493; 0.2635 0.2385 0.9978; 0.2663 0.2409 0.5006; 0.2353 0.5075 0.7516; 0.2702 0.7419 0.0014; 0.2703 0.7451 0.5015; 0.5177 0.0100 0.9982; 0.5178 0.0126 0.4989; 0.4828 0.2404 0.2463; 0.4847 0.2425 0.7492; 0.5110 0.5055 0.0005; 0.5153 0.5104 0.5009; 0.4856 0.7440 0.2534; 0.4855 0.7431 0.7502; 0.7363 0.0133 0.2470; 0.7363 0.0119 0.7448; 0.7632 0.2471 0.9997; 0.7673 0.2428 0.4983; 0.7343 0.5053 0.2543; 0.7344 0.5092 0.7518; 0.7472 0.7365 0.0121; 0.7641 0.7443 0.5019", "Gd": "0.2395 0.5070 0.2499", "O": "0.1356 0.1413 0.1270; 0.1174 0.1475 0.3758; 0.1337 0.1442 0.6237; 0.1201 0.1527 0.8703; 0.0581 0.4086 0.1717; 0.1790 0.4066 0.4440; 0.0650 0.4148 0.6845; 0.1847 0.4154 0.9340; 0.1248 0.6590 0.1191; 0.1145 0.6479 0.3813; 0.1363 0.6444 0.6235; 0.1128 0.6493 0.8713; 0.0717 0.9094 0.2120; 0.1887 0.9168 0.4461; 0.0621 0.9133 0.6945; 0.1943 0.9049 0.9262; 0.3872 0.0963 0.1228; 0.3690 0.1090 0.3752; 0.3860 0.1077 0.6245; 0.3674 0.1055 0.8735; 0.3213 0.3257 0.1717; 0.4305 0.3461 0.4255; 0.3174 0.3409 0.6813; 0.4334 0.3402 0.9264; 0.3916 0.6139 0.1225; 0.3747 0.6157 0.3826; 0.3853 0.6071 0.6285; 0.3644 0.6077 0.8756; 0.3201 0.8411 0.1828; 0.4351 0.8487 0.4280; 0.3196 0.8420 0.6813; 0.4436 0.8405 0.9297; 0.6322 0.1442 0.1234; 0.6189 0.1439 0.3728; 0.6348 0.1473 0.6231; 0.6144 0.1430 0.8739; 0.5655 0.4084 0.1785; 0.6812 0.4094 0.4312; 0.5687 0.4123 0.6827; 0.6839 0.4157 0.9303; 0.6314 0.6395 0.1329; 0.6176 0.6461 0.3798; 0.6362 0.6453 0.6299; 0.6115 0.6429 0.8794; 0.5806 0.9014 0.1696; 0.6854 0.9093 0.4236; 0.5706 0.9101 0.6770; 0.7066 0.9113 0.9260; 0.8757 0.1190 0.1291; 0.8685 0.1047 0.3757; 0.8854 0.1093 0.6233; 0.8584 0.1216 0.8683; 0.8134 0.3436 0.1796; 0.9308 0.3428 0.4250; 0.8160 0.3453 0.6748; 0.9264 0.3559 0.9220; 0.8770 0.6067 0.1260; 0.8643 0.6089 0.3765; 0.8830 0.6025 0.6243; 0.8684 0.6458 0.8781; 0.8350 0.8532 0.1586; 0.9341 0.8387 0.4388; 0.8219 0.8433 0.6812"}}, "run_times": ["one phase's search with PET-MAD, and its r²SCAN+rVV10 relaxations in our DFT code, 20 runs (95 atoms): 218 to 3,692 s each on 8 vCPUs (AMD EPYC, Intel Xeon).", "tighter r²SCAN+rVV10 relaxations of the phases in our DFT code, 12 runs (95 atoms): 37 to 142 s each on 8 vCPUs (AMD EPYC, Intel Xeon).", "r²SCAN+rVV10 single points in our DFT code, with a search for lower electronic states and Bader charges (95 atoms): 2,964 s on 8 vCPUs (Intel Xeon).", "the phases, bands and saddle relaxed again in r²SCAN, in our DFT code, with steps from PET-MAD (95 atoms): 3,894 s on 8 vCPUs (Intel Xeon).", "tighter r²SCAN relaxations of the phases in our DFT code (95 atoms): 250 s on 8 vCPUs (AMD EPYC).", "r²SCAN single points in our DFT code, with a search for lower electronic states (95 atoms): 1,123 s on 8 vCPUs (Intel Xeon).", "the phases, bands and saddle relaxed again in PBEsol, in our DFT code, with steps from PET-MAD (95 atoms): 2,607 s on 8 vCPUs (Intel Xeon).", "tighter PBEsol relaxations of the phases in our DFT code (95 atoms): 190 s on 8 vCPUs (AMD EPYC).", "PBEsol single points in our DFT code, with a search for lower electronic states (95 atoms): 720 s on 8 vCPUs (Intel Xeon).", "the phases, bands and saddle relaxed again in LDA, in our DFT code, with steps from PET-MAD (95 atoms): 1,385 s on 8 vCPUs (Intel Xeon).", "tighter LDA relaxations of the phases in our DFT code (95 atoms): 152 s on 8 vCPUs (AMD EPYC).", "LDA single points in our DFT code, with a search for lower electronic states (95 atoms): 356 s on 8 vCPUs (AMD EPYC).", "HSE06 single points in our DFT code, with a search for lower electronic states (95 atoms): 2,210 s on 16 vCPUs (Intel Xeon).", "r²SCAN+rVV10 single points in our DFT code, with a search for lower electronic states, 2 runs (95 atoms): 174 to 472 s each on 8 vCPUs (Intel Xeon).", "HSE06 single points in our DFT code, with a search for lower electronic states (95 atoms): 13 s on one H100."]}